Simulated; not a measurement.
{"formula": "SrSe", "space_group": "Fm-3m", "property": "point defect", "of": {"defect": "Br on Se's site"}, "method": {"name": "r²SCAN+rVV10 supercell at one k-point, searched from several starting structures in PBEsol, corrected for its size, and set against HSE06's band edges", "program": "VASP 6.6.1, with our DFT code for the band edges and the permittivity, and pydefect 0.10.1 for the correction"}, "notes": ["Charges from +1 to −1 were calculated, in a supercell of 54 atoms whose images lie 13.2 Å apart. There, at one mean-value k-point, away from Γ, VASP relaxed nine defect structures with PBEsol, and then, with r²SCAN+rVV10, the best at each charge that the defect held. A relaxation stops, often at its first step in the second functional, once it is predicted to gain under 4 meV more in the first or 8 meV in the second, and that gain is counted. One that runs out of steps may have up to 50 meV left. The size correction (after Kumagai and Oba) uses a static permittivity of 10.2.", "The remaining notes are on the crystal's structure and ground state.", "The gap in r²SCAN+rVV10 is typically 20 to 30% too narrow, by our tests."], "caution": "Some of these results are doubtful; see the notes after them.", "values": {"host_band_gap_eV": 3.06, "stable_charges": [1, 0], "further_charges_may_be_stable": true, "transition_levels": [{"charges": "+1/0", "above_valence_band_eV": 3.02, "below_conduction_band_eV": 0.05, "kind": "shallow donor"}], "formation_energy_with_fermi_level_at_valence_band_top_eV": {"+1": -2.88, "0": 0.14}, "formation_energy_with_fermi_level_in_mid_gap_eV": -1.34, "growth_for_these_energies": {"favours_the_defect": "most", "chemical_potentials_from_elements_at_0_K_eV": {"Br": -3.64, "Se": -4.78}, "in_equilibrium_with": ["elemental Sr", "solid SrBr₂ from the Materials Project"]}}, "structure": {"cell": {"a": 6.243}, "sites": [["Sr", "4a", 0, 0, 0], ["Se", "4b", 0.5, 0.5, 0.5]], "relaxed_in": "r²SCAN+rVV10", "starting_structure": "a measured one from the Crystallography Open Database"}, "ground_state": {"method": "r²SCAN+rVV10", "program": "our DFT code", "energy_above_hull_meV_per_atom": 0, "magnetic_order": "none"}, "notes_on_the_results": {"notes": ["Aligned by the mean electrostatic potential, HSE06's valence-band top lies 0.32 eV below r²SCAN+rVV10's, and its conduction-band bottom 0.18 eV above r²SCAN+rVV10's, whose gap is 2.57 eV with the supercell's settings. Unless it is said below, a deep level stays put while those edges move, so its depth changes by that edge's shift.", "The level (+1/0) is shallow: no deeper state of its electron was found by a search that began in PBEsol, and a hydrogen-like model with a calculated band mass of 0.39 free-electron masses binds it by roughly 0.05 eV.", "At a charge of +1, it has 6 Sr at 3.24 Å, where Se had 6 Sr at 3.12 Å.", "At a charge of −1 the extra electrons spread widely from each of the search's usual starting structures that settled in PBEsol, whose conduction band lies too low. So three distorted starting structures were relaxed again at a k-point where that band lies 0.27 eV higher. None gave a settled structure with those electrons localised in the gap. A DX centre isn't ruled out.", "Br₂ is taken as no richer than at 1000 K and 1 bar, and all else is at 0 K. With the Fermi level less than 2.88 eV above the valence-band top its energy is below zero, so it would form until it had pushed the Fermi level back.", "Only the nearest neighbours are listed, so longer bonds may be left out. HSE06 often makes so wide a gap too narrow, by a few tenths of an eV or, in the widest, by over 2 eV, so levels may lie further from one edge or both than is given, and one just inside the true gap may be missed. The edges' error also passes into the formation energies of charged states, and of those with a shallow or localised carrier."], "on_the_method": {"known_error": "Twenty donors' levels were 0.15 eV from measured ones on average, but the seven deeper than 0.1 eV were 0.4 off and the worst 1.4; formation energies were 0.5 eV off for Schottky and Frenkel pairs, nearly all in halides, and a like calculation of neutral oxygen vacancies was 0.8 eV off."}}, "run_times": {"this_property": ["Our DFT code, r²SCAN single point, 2 runs (2 atoms): 4 s (5×5×5 k-mesh) and 5 s (9×9×9 k-mesh) on 4 vCPUs (AMD EPYC).", "Our DFT code, r²SCAN single point with band energies, 2 runs (2 atoms, 5×5×5 k-mesh): 3 s (bands at 6 k-points) and 5 s (bands at 46 k-points) on 4 vCPUs (AMD EPYC).", "Our DFT code, HSE06 single point with band energies (2 atoms, 5×5×5 k-mesh, bands at 1 k-point): 9 s on 16 vCPUs (Intel Xeon).", "Our DFT code, r²SCAN single point with band energies (2 atoms, 7×7×7 k-mesh, bands at 4 k-points): 6 s on 4 vCPUs (Intel Xeon).", "Our DFT code, r²SCAN DFPT Γ-point phonons, permittivity and Born charges with their ground state (2 atoms, 5×5×5 k-mesh, further k-points of its own for the field's response): 25 s on 4 vCPUs (Intel Xeon).", "pydefect, finite-size charge corrections, 8 runs: 2 to 4 s each on 4 vCPUs (AMD EPYC), summing to 18 s.", "Its runs, timed or not, include those on the perfect crystal, and any on an element, but not those behind its hull of competing phases."]}}